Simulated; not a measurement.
{"molecule": "GeF", "what": "The cross section and rate for the ionisation of fluorogermylidyne radical by electrons, with its polarisability, in the gas", "formula": "FGe", "about": "Each species is calculated as one molecule in vacuum, in its lowest form found. Molecules are chosen to fill series, and some have never been made.", "series": ["The ions of MF, in the gas", "The ions of GeX, in the gas", "The ions of GeHₙF, in the gas", "The ions of GeMeₙF, in the gas", "The ions of GeFₙ, in the gas", "The ions of GeFClₙ, in the gas", "The ions of GeFBrₙ, in the gas", "The ions of GeFIₙ, in the gas", "The ions of GeF(NH2)ₙ, in the gas", "The ions of GeF(OH)ₙ, in the gas"], "method": {"structure": "The lowest form found of the neutral, a doublet, from starts that the learned potential OrbMol-v2 proposed. It was relaxed in ωB97X-D3(BJ), in PySCF.", "cross_section": "The binary-encounter-Bethe (BEB) model of Kim and Rudd (Phys. Rev. A 50, 3954), a formula with no fitted constant, on the binding and kinetic energies of Hartree–Fock orbitals from PySCF 2.15.1. Those are in def2-TZVP. The level with the largest share (96%) of the orbital that ωB97X-D3(BJ)'s ion lacks is moved to ωB97M-V's vertical ionisation energy, as is any that lies above that, and the others keep Hartree–Fock's energies, which are often too deep. The rates depend strongly on those levels, so they're rougher than the peak. It's the total over all the ions that a collision gives, but leaves out excitation followed by autoionisation. Orbitals of like energies are listed together. Atoms beyond Ne have that basis uncontracted, and SBKJC core potentials, after Huo and Kim (Chem. Phys. Lett. 319, 576). Ionisation from those cores is left out.", "on_G₀W₀'s_levels": "The same sum, on ωB97X-D3(BJ)'s orbitals in that basis, with their binding energies from PySCF's G₀W₀ (density-fitted, by analytic continuation), and with no level moved. Each estimates a band of the photoelectron spectrum, without spin–orbit coupling, though beyond about 20 eV a real band often breaks up into satellites. Levels that DFT puts deeper than 40 eV only keep DFT's energies, and are marked so. A level's make-up is Löwdin's, in the free atoms' orbitals. Each spin has levels of its own, which only roughly stand for the ion's multiplets.", "dipole_and_polarisability": "ωB97M-V without its VV10 term, in PySCF, with all electrons in x2c-TZVPPall and diffuse functions. The polarisability is the electronic part alone, from the dipole in small static fields."}, "checks_against_measurements": ["On 13 measured peak cross sections of main-group molecules (etchants, CO2 and halides of Si, Ga, Ge and Sn), BEB on Hartree–Fock's levels is off by a mean of 1.54 Å² (20.6%), and it misses the limits that were set beforehand (20% in values, 50% in their differences, and 85% of those with the right sign). Its mean signed error is -9.8%, and its largest is 3.71 Å². Its differences between related molecules are 38% off, and 10 of the 11 that are clearly not zero have the right sign. On those 13, BEB on G₀W₀'s levels is off by 22.7%, and misses the limits too. On 7 more (alcohols, oxides of nitrogen and C2H2), which are too few to judge, the two are off by 12.5% and 20.6%, or 16.1% and 19.5% with a rough value for SiMe4.", "The rates, and the cross sections away from the peak, aren't checked.", "On 240 measured photoelectron bands up to 20 eV, of 50 small closed-shell molecules with no metal (matched in order), G₀W₀ is off by a mean of 0.24 eV (1.6%) and at most 1.0 eV, which passes the limit of 3% that was set beforehand. On 58 measured first bands of closed shells, many with heavy atoms, G₀W₀ is off by a mean of 0.15 eV (1.3%) and at most 0.5 eV, which passes the limit of 3% that was set beforehand. Radicals' aren't checked.", "On 16 measured polarisabilities (of hydrides, halides, three metallocenes and OsO4), ωB97M-V is off by a mean of 0.31 Å³ (3.6%), which passes the limit of 6% that was set beforehand, as do its trends. It had no case like this one, so this counts as unchecked."], "vertical_ionisation_energy_eV": {"ωB97M-V": 7.52, "PBE0-D3(BJ)": 7.66, "r²SCAN-D4": 7.72, "B2GP-PLYP-D3(BJ)": 7.56, "CCSD(T)": 7.61}, "Hartree–Fock_orbitals_[binding_eV,kinetic_eV,electrons]": [[7.7, 15.1, 1, "moved to the ionisation energy"], [12.5, 25.6, 1], [14.0, 35.6, 1], [16.5, 79.6, 3], [17.2, 80.8, 1], [19.0, 61.5, 1], [19.7, 52.2, 1], [41.6, 103.4, 2], [714.3, 1013.4, 2]], "BEB_cross_section_Å²": {"8 eV": 0.0957, "10 eV": 0.499, "12 eV": 0.84, "15 eV": 1.35, "20 eV": 2.21, "30 eV": 3.45, "50 eV": 4.32, "70 eV": 4.47, "100 eV": 4.3, "200 eV": 3.42, "500 eV": 2.04, "1000 eV": 1.25}, "its_peak": {"eV": 69, "Å²": 4.47}, "BEB_rate_coefficient_for_Maxwellian_electrons_m³_per_s": {"kT = 2 eV": {"value": 4.8e-16, "with_the_methods'_highest_and_lowest_ionisation_energies": [4.2e-16, 4.8e-16]}, "kT = 3 eV": {"value": 2.4e-15, "with_the_methods'_highest_and_lowest_ionisation_energies": [2.1e-15, 2.4e-15]}, "kT = 5 eV": {"value": 1e-14, "with_the_methods'_highest_and_lowest_ionisation_energies": [9.4e-15, 1e-14]}, "kT = 10 eV": {"value": 3.9e-14, "with_the_methods'_highest_and_lowest_ionisation_energies": [3.7e-14, 3.9e-14]}}, "on_G₀W₀'s_levels": {"G₀W₀_levels_[binding_eV,kinetic_eV,electrons,make-up]": [[7.5, 17.3, 1, "92% Ge 4p"], [12.6, 38.1, 1, "53% Ge 4s, 33% F 2p"], [13.4, 46.1, 1, "43% F 2p, 43% Ge 4s"], [14.6, 79.3, 3, "94% F 2p"], [14.9, 79.7, 1, "93% F 2p"], [17.4, 51.6, 1, "57% F 2p, 38% Ge 4s"], [17.9, 43.8, 1, "49% Ge 4s, 47% F 2p"], [35.6, 103.9, 2, "89% F 2s"], [672.9, 1012.9, 2, "100% F 1s", "DFT's"]], "BEB_cross_section_Å²": {"8 eV": 0.0844, "10 eV": 0.46, "12 eV": 0.781, "15 eV": 1.28, "20 eV": 2.29, "30 eV": 3.63, "50 eV": 4.61, "70 eV": 4.79, "100 eV": 4.64, "200 eV": 3.71, "500 eV": 2.22, "1000 eV": 1.36}, "its_peak": {"eV": 71, "Å²": 4.79}, "BEB_rate_coefficient_for_Maxwellian_electrons_m³_per_s": {"kT = 2 eV": 4.5e-16, "kT = 3 eV": 2.3e-15, "kT = 5 eV": 1e-14, "kT = 10 eV": 4e-14}, "agreement": "Its first level, at 7.54 eV, is 1% above ωB97M-V's vertical ionisation energy without its spin–orbit shift. Its peak is 7% above that on Hartree–Fock's levels, and its rate at kT = 3 eV is 4% below theirs."}, "in_ωB97M-V": {"dipole_moment_D": 1.98, "mean_polarisability_Å³": 5.45}, "atoms_in_ωB97X-D3(BJ)_Å": "Ge 0.000 0.000 0.000; F -0.223 0.797 1.552", "run_times": ["ωB97X-D3(BJ) relaxations of a neutral species, with its vibrations, and its single points in four functionals and with spin–orbit coupling, and its ions at that structure, its Hartree–Fock orbitals and its dipole in small fields, in PySCF (2 atoms): 99 s on 4 vCPUs (AMD EPYC).", "ωB97X-D3(BJ) single points of a neutral and its cation, with the neutral's Hartree–Fock orbitals and G0W0 levels, in PySCF (2 atoms): 19 s on 4 vCPUs (Intel Xeon)."]}